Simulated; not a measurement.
{"formula": "Mo12NiAl3", "space_group": "Pmmm", "property": "optical response and colour of a metal", "method": {"name": "r²SCAN", "program": "dft", "known_error": "In our tests on 21 metals, its reflectance near 633 nm missed the measured one by 4 percentage points in the median, but by 19 to 28 in copper, TiN and AuAl₂, and in an earlier test by 38 in VN."}, "notes": ["The spectrum is that of independent particles, without local fields or spin–orbit coupling. The free electrons' damping isn't calculated, but taken as 0.1 eV. The transitions between bands are smeared by 0.1 eV, and their lifetimes, which would smooth peaks and dips, are left out.", "A reflectance is a flat surface's at normal incidence, and the colour is that of its mirror reflection in daylight. They and ε are means over polarisations. The film is free-standing and has that mean ε, and the sunlight is AM1.5G. The sphere is far smaller than the wavelength, and a value for a range is a mean over photon energy.", "The lowest plasmon is taken as the first energy at which ε₁ rises through zero with an ε₂ under 2, or under 5 if that zero is sharp. The strongest peak of energy loss can lie far higher. Over 8 eV ε₁ often grazes zero, so the plasmon can be many eV wide, and another zero could have counted. Its energy hasn't been tested against measurement."], "structure": {"cell": {"a": 4.928, "b": 4.921, "c": 9.86}, "sites": [["Mo", "2i", 0.2484, 0, 0], ["Mo", "2j", 0.2515, 0, 0.5], ["Mo", "2r", 0, 0.5, 0.1243], ["Mo", "2r", 0, 0.5, 0.3747], ["Mo", "4v", 0.5, 0.2495, 0.2468], ["Ni", "1f", 0.5, 0.5, 0], ["Al", "1h", 0.5, 0.5, 0.5], ["Al", "2q", 0, 0, 0.2495]], "relaxed_in": "r²SCAN", "starting_structure": "a calculated one from the Materials Project"}, "values": {"unscreened_plasma_energy_of_free_electrons_eV": 2.82, "least_unscreened_plasma_energy_over_polarisations_eV": 1.89, "polarisation_of_plasmon_and_onset": "along a", "lowest_plasmon_eV": 22.42, "interband_onset_eV": null, "reflectance_percent": {"450 nm": 59, "550 nm": 60, "633 nm": 60, "650 nm": 60}, "permittivity_at_633_nm": {"ε1": 3.0, "ε2": 34}, "interband_ε2": {"0.5 eV": 101, "0.75 eV": 83, "1 eV": 70, "1.25 eV": 53, "1.5 eV": 42, "2 eV": 33, "3 eV": 25, "5 eV": 14}, "colour_CIELAB": {"L*": 82, "a*": 0, "b*": 1, "C*": 1}, "sunlight_absorbed_by_an_opaque_piece_percent": 36, "daylight_through_a_10_nm_film_percent": 13, "width_of_hyperbolic_range_eV": 0.0, "absorption_of_a_small_sphere_in_water_um2_per_um3": {"400 to 700 nm": 9.0, "700 to 1350 nm": 3.1}, "mean_interband_ε2_from_800_to_2500_nm": 68}, "ground_state": {"method": "r²SCAN", "program": "dft", "energy_above_hull_meV_per_atom": 46, "magnetic_order": "none"}, "notes_on_the_results": {"notes": ["The free electrons' plasma energy is 2.82 eV (3.2 along a, 3.2 along b and 1.9 along c). The plasmon is given for light polarised along a, where the crystal conducts best. That polarisation's ε₁ first rises through zero at 0.44 eV, but with an ε₂ of 101 that is too damped to count as a plasmon. The lowest zero that is sharp, or has little loss, is the plasmon at 22.42 eV.", "For light polarised along a, the ε₂ of the transitions between bands is already over 1 at 0.3 eV, the lowest energy that is looked at, so no onset is given. A clear window, in which it stays under 1 just above the plasmon, is looked for only where the plasmon lies under 5 eV.", "The absorption of a small sphere of it in water has no strong, clear peak between 0.5 and 5 eV, but rises to 35 μm² per μm³ by 5 eV. The sphere's plasmon needs ε₁ near −3.5 and a small ε₂.", "From 0.3 eV, the lowest energy that is looked at, to 0.58 eV, ε₁ is negative for one polarisation and positive for another, and that is the widest of several such stretches. But to count as hyperbolic it has to be larger in size than ε₂ in both, and no such range is 0.05 eV wide. Within that stretch it comes nearest at 0.32 eV, where ε is −49 + 136i along a, −45 + 185i along b and 52 + 141i along c."]}, "run_times": {"this_property": ["r²SCAN single point with independent-particle optics (16 atoms, 280 k-points, 140-point k-mesh for the optics, 238 bands, k·p interpolation between the k-points): 83 s on 16 vCPUs (Intel Xeon)."]}}